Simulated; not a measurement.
{"formula": "CaPd2Sn2", "space_group": "C2/m", "property": "optical response and colour of a metal", "method": {"name": "r²SCAN", "program": "dft", "known_error": "In our tests on 21 metals, its reflectance near 633 nm missed the measured one by 4 percentage points in the median, but by 19 to 28 in copper, TiN and AuAl₂, and in an earlier test by 38 in VN."}, "notes": ["The spectrum is that of independent particles, without local fields or spin–orbit coupling. The free electrons' damping isn't calculated, but taken as 0.1 eV. The transitions between bands are smeared by 0.1 eV, and their lifetimes, which would smooth peaks and dips, are left out.", "A reflectance is a flat surface's at normal incidence, and the colour is that of its mirror reflection in daylight. They and ε are means over polarisations. The film is free-standing and has that mean ε, and the sunlight is AM1.5G. The sphere is far smaller than the wavelength, and a value for a range is a mean over photon energy.", "The lowest plasmon is taken as the first energy at which ε₁ rises through zero with an ε₂ under 2, or under 5 if that zero is sharp. The strongest peak of energy loss can lie far higher. Over 8 eV ε₁ often grazes zero, so the plasmon can be many eV wide, and another zero could have counted. Its energy hasn't been tested against measurement."], "caution": "The crystal's structure or ground state is in some doubt; see the notes after the results.", "values": {"unscreened_plasma_energy_of_free_electrons_eV": 4.84, "least_unscreened_plasma_energy_over_polarisations_eV": 4.3, "polarisation_of_plasmon_and_onset": "in the direction in which the crystal conducts best", "lowest_plasmon_eV": 11.37, "interband_onset_eV": null, "reflectance_percent": {"450 nm": 40, "550 nm": 58, "633 nm": 59, "650 nm": 59}, "permittivity_at_633_nm": {"ε1": -5.6, "ε2": 15}, "interband_ε2": {"0.5 eV": 33, "0.75 eV": 27, "1 eV": 26, "1.25 eV": 21, "1.5 eV": 19, "2 eV": 14, "3 eV": 8.7, "5 eV": 6.0}, "plasmonic_quality_−ε1/ε2_at_633_nm": 0.38, "colour_CIELAB": {"L*": 80, "a*": -3, "b*": 16, "C*": 16}, "sunlight_absorbed_by_an_opaque_piece_percent": 41, "daylight_through_a_10_nm_film_percent": 35, "width_of_hyperbolic_range_eV": 0.0, "absorption_of_a_small_sphere_in_water_um2_per_um3": {"400 to 700 nm": 25, "700 to 1350 nm": 6.2}, "mean_interband_ε2_from_800_to_2500_nm": 25}, "structure": {"cell": {"a": 6.28, "b": 7.186, "c": 5.66, "beta": 116.5}, "sites": [["Ca", "2a", 0, 0, 0], ["Pd", "4h", 0, 0.202, 0.5], ["Sn", "4i", 0.392, 0, 0.7118]], "relaxed_in": "r²SCAN", "starting_structure": "a calculated one from the Alexandria database"}, "ground_state": {"method": "r²SCAN", "program": "dft", "energy_above_hull_meV_per_atom": 17, "magnetic_order": "none"}, "notes_on_the_results": {"notes": ["The free electrons' plasma energy is 4.84 eV (5.4 at 39° from c, 4.8 along b and 4.3 at 13° from a). The plasmon is given for light polarised in the direction in which the crystal conducts best. That polarisation's ε₁ first rises through zero at 2.80 eV, but with an ε₂ of 5.3 that is too damped to count as a plasmon. The lowest zero that is sharp, or has little loss, is the plasmon at 11.37 eV.", "Up to 8 eV, the mean ε₂ of the transitions between bands has a local peak of 9.8 at 3.6 eV. For light polarised in the direction in which the crystal conducts best, the ε₂ of the transitions between bands is already over 1 at 0.3 eV, the lowest energy that is looked at, so no onset is given. A clear window, in which it stays under 1 just above the plasmon, is looked for only where the plasmon lies under 5 eV.", "At 633 nm, by axis, ε is −12 + 12i perpendicular to the ab plane, −3.3 + 17i along a and −1.1 + 15i along b. Depending on the polarisation, the reflectance runs from 51 to 70%, a contrast of 19 points.", "Between 0.5 and 5 eV, a small sphere of it in water absorbs with its most prominent peak at 2.52 eV, where its cross-section for each volume is 36 μm² per μm³ and ε is −2.8 + 5.1i for the polarisation that absorbs most. By 5 eV that cross-section has risen further, to 80. The sphere's plasmon needs ε₁ near −3.5 and a small ε₂.", "From 2.60 eV to 3.83 eV, ε₁ is negative for one polarisation and positive for another, and that is the widest of several such stretches. But to count as hyperbolic it has to be larger in size than ε₂ in both, and no such range is 0.05 eV wide. Within that stretch it comes nearest at 2.84 eV, where ε is −3.3 + 8.8i at 27° from c and 2.9 + 10i along b.", "The remaining notes are on the crystal's structure and ground state.", "Another structure of this formula, one from Alexandria in space group P4/nmm, lies 5 meV per atom below the crystal."]}, "run_times": {"this_property": ["r²SCAN single point with independent-particle optics (5 atoms, 504 k-points, 252-point k-mesh for the optics, 87 bands, k·p interpolation between the k-points): 2.3 min on 4 vCPUs (Intel Xeon)."]}}